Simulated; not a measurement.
{"formula": "SrCu6Sn2", "space_group": "P4/mmm", "property": "electric field gradients and quadrupole couplings", "method": {"name": "r²SCAN", "program": "dft", "known_error": "In our tests on 74 crystals, 83 quadrupole couplings of various elements lay typically 10% from the measured ones, and within 25% four times in five, though small ones can be far off."}, "notes": ["The gradients are for atoms at rest. Vzz is the tensor's principal value of largest size. A coupling is the size of eQVzz/h, for the isotope's tabulated quadrupole moment Q (Stone, IAEA, INDC(NDS)-0833, 2021). A site's number counts its element's sites in the structure's order.", "Spin–orbit coupling is left out, which can move the gradients at and beside Sn. In our tests it moved some heavy elements' by next to nothing, and Bi's in Bi₂Se₃ by over half."], "caution": "Some of these results are doubtful; see the notes after them.", "structure": {"cell": {"a": 4.344, "c": 8.376}, "sites": [["Sr", "1a", 0, 0, 0], ["Cu", "1b", 0, 0, 0.5], ["Cu", "1d", 0.5, 0.5, 0.5], ["Cu", "4i", 0, 0.5, 0.3484], ["Sn", "2h", 0.5, 0.5, 0.1766]], "relaxed_in": "r²SCAN", "starting_structure": "a calculated one from the Alexandria database"}, "values": {"sites": {"Sr": {"Vzz_1e21_V_per_m2": 0.6, "asymmetry": 0.0, "isotope": "87Sr", "quadrupole_coupling_size_MHz": 4.4, "highest_NQR_line_MHz": 0.734}, "Cu1": {"Vzz_1e21_V_per_m2": 3.01, "asymmetry": 0.0, "Vzz_axis": "along c", "isotope": "63Cu", "quadrupole_coupling_size_MHz": 16.0, "highest_NQR_line_MHz": 8.0}, "Cu2": {"Vzz_1e21_V_per_m2": 2.3, "asymmetry": 0.0, "Vzz_axis": "along c (towards a neighbouring Sn)", "isotope": "63Cu", "quadrupole_coupling_size_MHz": 12.3, "highest_NQR_line_MHz": 6.13}, "Cu3": {"Vzz_1e21_V_per_m2": 1.61, "asymmetry": 0.26, "Vzz_axis": "at right angles to c", "isotope": "63Cu", "quadrupole_coupling_size_MHz": 8.56, "highest_NQR_line_MHz": 4.33}, "Sn": {"Vzz_1e21_V_per_m2": 10.7, "asymmetry": 0.0}}}, "ground_state": {"method": "r²SCAN", "program": "dft", "energy_above_hull_meV_per_atom": 98, "magnetic_order": "none"}, "notes_on_the_results": {"notes": ["By Löwdin's projections, Cu1's d orbitals hold 9.83 electrons, and dxy + dx²−y² − (dxz + dyz)/2 − dz² is −0.02, with z along the axis of Vzz; Cu2's d orbitals hold 9.78 electrons, and dxy + dx²−y² − (dxz + dyz)/2 − dz² is +0.02, with z along the axis of Vzz; Cu3's d orbitals hold 9.78 electrons, and dxy + dx²−y² − (dxz + dyz)/2 − dz² is −0.05, with z along the axis of Vzz. These counts move charge from anions to cations, so they compare only between sites with like neighbours, and to about 0.03 electron. A positive imbalance makes Vzz more positive, but uneven p orbitals, which aren't counted, often outweigh it.", "At Sr and Sn, a coarser mesh of k-points may change the gradient by up to a quarter, or by 0.04 × 10²¹ V/m² where it is small."]}, "run_times": {"this_property": ["r²SCAN single point with electric field gradients (9 atoms, 2,560 k-points): 12 s on 16 vCPUs (AMD EPYC).", "r²SCAN single point with electric field gradients (9 atoms, 1,210 k-points): 47 s on 4 vCPUs (Intel Xeon).", "r²SCAN single point (9 atoms, 512 k-points): 41 s on 4 vCPUs (Intel Xeon).", "Together these used 9.1 vCPU-minutes."]}}